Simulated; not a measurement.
{"formula": "Ti2CoIr2AgAl2", "space_group": "P-4m2", "property": "Mössbauer parameters", "of": {"nucleus": "193Ir"}, "method": {"name": "r²SCAN", "program": "dft", "known_error": "These runs use the DFT code's usual PAW data, as the ground state did."}, "notes": ["The hyperfine field rests on the calculated magnetic order, leaves out its orbital and dipolar parts, which can be as large, and isn't given as a value. It has hardly been tested at this nucleus, and may be several times off.", "Spin–orbit coupling is left out, which can move the gradients at and beside Ir. In our tests it moved some heavy elements' by next to nothing, and Bi's in Bi₂Se₃ by over half.", "The gradients are those of the magnetic state, whose order, uneven filling of the orbitals or slight distortion can give a site a gradient or an asymmetry that the structure's symmetry forbids.", "The remaining notes are on the crystal's structure and ground state.", "r²SCAN puts the magnetic metals Cr, Fe and Co too low in energy beside many of their compounds, so one that has been made can seem unstable, most of all where that element is among its competing phases.", "r²SCAN can give a metal moments that are too large, or that the real one lacks, and can choose the wrong order."], "caution": "Some of these results are doubtful; see the notes after them.", "structure": {"cell": {"a": 4.305, "c": 6.201}, "sites": [["Ti", "2g", 0, 0.5, 0.237], ["Co", "1a", 0, 0, 0], ["Ir", "1b", 0.5, 0.5, 0], ["Ir", "1d", 0, 0, 0.5], ["Ag", "1c", 0.5, 0.5, 0.5], ["Al", "2g", 0, 0.5, 0.7592]], "relaxed_in": "r²SCAN", "starting_structure": "a calculated one from the Open Quantum Materials Database"}, "values": {"sites": {"Ir1": {"isomer_shift_mm_per_s": 1.4, "quadrupole_splitting_mm_per_s": 0.86, "Vzz_1e21_V_per_m2": 5.59, "asymmetry": 0, "Vzz_axis": "along c", "contact_hyperfine_field_T": null}, "Ir2": {"isomer_shift_mm_per_s": 0.96, "quadrupole_splitting_mm_per_s": -0.9, "Vzz_1e21_V_per_m2": -5.82, "asymmetry": 0, "Vzz_axis": "along c", "contact_hyperfine_field_T": null}}, "mean_isomer_shift_mm_per_s": 1.18}, "ground_state": {"method": "r²SCAN", "program": "dft", "energy_above_hull_meV_per_atom": 100, "magnetic_order": "antiferromagnetic"}, "notes_on_the_results": {"notes": ["The parameters are for atoms at rest. Velocities are for the γ ray of 73 keV. The splitting has the sign of eQVzz, for the ground level's tabulated quadrupole moment Q of +751 mb (Stone, IAEA, INDC(NDS)-0833, 2021). A site's number counts its element's sites in the structure's order.", "At Ir1, a coarser mesh of k-points changes the quadrupole splitting by 0.09 mm/s.", "At Ir1 the calculation gives a contact hyperfine field of zero.", "At Ir2 the calculation gives a contact hyperfine field of size 31.3 T.", "By Löwdin's projections in the DFT code, Ir1's d orbitals hold 8.08 electrons, and dxy + dx²−y² − (dxz + dyz)/2 − dz² is −0.07, with z along the axis of Vzz; Ir2's d orbitals hold 8.14 electrons, and dxy + dx²−y² − (dxz + dyz)/2 − dz² is +0.06, with z along the axis of Vzz. These counts move charge from anions to cations, so they compare only between sites with like neighbours, and to about 0.03 electron. A positive imbalance makes Vzz more positive, but uneven p orbitals, which aren't counted, often outweigh it.", "The isomer shift is against Ir metal, from the density at the nucleus by a straight line that is fitted to the measured shifts of 7 sites. So few sites make the known error itself unsure, and five of them are complex ions, which we calculated in salts of our own choice."]}, "run_times": {"this_property": ["r²SCAN single point with electric field gradients (16 atoms, 810 k-points, spin-polarised): 2.1 min on 16 vCPUs (Intel Xeon).", "r²SCAN single point with electric field gradients on a coarser k-mesh as a check (16 atoms, 392 k-points, spin-polarised): 2.5 min on 4 vCPUs (Intel Xeon).", "r²SCAN single point (16 atoms, 384 k-points, spin-polarised): 65 s on 16 vCPUs (AMD EPYC).", "Together these used 62 vCPU-minutes."]}}